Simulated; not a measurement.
{"formula": "Pd4PtAgAu2", "space_group": "P4/mmm", "property": "plasma frequency and Fermi velocity", "method": {"name": "r²SCAN", "program": "The DFT code and BoltzTraP2 26.3.1", "known_error": "In our tests on 28 metals, its plasma frequencies missed the measured ones by 13% in the median and were mostly too high, most of all in the magnets Fe and FeSn, at 1.7 and 2.6 times the measured."}, "notes": ["BoltzTraP2 interpolated the bands from 9537 irreducible k-points. The sums over the Fermi surface are at 300 K, without spin–orbit coupling. The plasma frequency is Drude's, unscreened. All electrons are taken to have one mean free path λ, which isn't calculated. Correlations that make electrons heavier are left out.", "These are the figures of the magnetic order that is given, and can change much with that order."], "caution": "The crystal's structure or ground state is in some doubt; see the notes after the results.", "values": {"plasma_frequency_eV": 5.07, "rms_fermi_velocity_1e5_m_per_s": 4.4, "resistivity_times_mean_free_path_1e-16_ohm_m2": 10.8, "lowest_plasma_frequency_eV": 4.86, "highest_plasma_frequency_eV": 5.18, "resistivity_times_mean_free_path_along_best_axis_1e-16_ohm_m2": 9.97, "resistivity_times_mean_free_path_along_worst_axis_1e-16_ohm_m2": 12.8}, "structure": {"cell": {"a": 4, "c": 7.918}, "sites": [["Pd", "4i", 0, 0.5, 0.2464], ["Pt", "1a", 0, 0, 0], ["Ag", "1d", 0.5, 0.5, 0.5], ["Au", "1b", 0, 0, 0.5], ["Au", "1c", 0.5, 0.5, 0]], "relaxed_in": "r²SCAN", "starting_structure": "a calculated one from the Alexandria database"}, "ground_state": {"method": "r²SCAN", "program": "dft", "energy_above_hull_meV_per_atom": 28, "magnetic_order": "antiferromagnetic", "kind_of_order_is_decided_in_this_method": false}, "notes_on_the_results": {"notes": ["The plasma frequency is 5.18 eV in the ab plane and 4.86 along c, with a root mean square of 5.07. On their own k-mesh, these sums have 0.80 states per eV and atom at the Fermi level.", "The resistivity times λ is 9.97 × 10⁻¹⁶ Ω m² in the ab plane and 12.8 along c, with a harmonic mean of 10.8.", "The remaining notes are on the crystal's structure and ground state.", "The magnetic order is undecided, since the lowest states are too close to rank with confidence. DFT often gives a metal weak moments that the real one lacks, so this one's may not be real.", "Spin–orbit coupling takes the ground state's density of states at the Fermi level from 0.82 to 1.00 per eV per atom. So large a change may come from a sharp peak, and is then unreliable.", "The moments vanish in a run with spin–orbit coupling, so the magnetic order that is given may exist only without it."]}, "run_times": {"this_property": ["r²SCAN single point with band energies, 70 runs (16 atoms, 392 k-points, spin-polarised): from 39 s (bands at 40 k-points) to 3.5 min (bands at 270 k-points) on 16 vCPUs, summing to 98 min.", "BoltzTraP2, band interpolation and Boltzmann transport, 5 runs (16 atoms, 34 bands): from 8 s (40 irreducible k-points) to 36 s (1,309 irreducible k-points) on 4 vCPUs (AMD EPYC), summing to 1.7 min.", "BoltzTraP2, band interpolation and Boltzmann transport, 2 runs (16 atoms, 34 bands): 93 s (3,570 irreducible k-points) and 9.2 min (9,537 irreducible k-points) on 32 vCPUs (AMD EPYC).", "Together these used 32 vCPU-hours."]}}